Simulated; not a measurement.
{"formula": "EuFe4P12", "space_group": "Im-3", "property": "surface energy and work function", "of": {"face": "(1 1 0)", "terminations": ["2 P, with Fe2P2 at 0.81 Å beneath it as cut", "P, with 2 P at 0.29 Å beneath it as cut"]}, "method": {"name": "r²SCAN on a slab", "program": "dft", "known_error": "In our r²SCAN tests on four faces of Fe and Ni, work functions were 0.25 to 1.0 eV too low, and Fe's mean surface energy matched measurement; other magnets' are untested."}, "notes": ["The slab was started in the crystal's magnetic order, and no other was tried at the face.", "The surface stress is rough: in our test on one face of a metal, it went from 0.8 to 1.9 N/m with the mesh and the thickness.", "The moments are sizes, for each element's outermost atoms, however deep those lie. Each is within a sphere whose radius is about 0.4 of its atom's shortest bond, so a change in that bond at the face changes the value by that alone.", "The cut breaks 9.3 Fe–P (2.25 Å), 7.0 Eu–P (2.98 Å), 4.7 Eu–Fe (3.37 Å) and 4.7 P–P (2.30 to 2.33 Å) bonds per nm², for the two new faces together.", "The slab's two sides differ, so its energy and stress are their means, and any pair of numbers is in the order of the terminations.", "The slab is bare and stoichiometric. A learned potential (PET-OMat) chose its cut and starting positions, from which r²SCAN relaxed it, with its middle held. A reconstruction may have been missed, and no other thickness was tried.", "The remaining notes are on the crystal's structure and ground state.", "r²SCAN puts Eu's filled 4f levels too high, which narrows the gap of a compound of divalent Eu or closes it, and its volume can be 5% too small.", "r²SCAN can give a metal moments that are too large, or that the real one lacks, and can choose the wrong order."], "structure": {"cell": {"a": 7.79}, "sites": [["Eu", "2a", 0, 0, 0], ["Fe", "8c", 0.25, 0.25, 0.25], ["P", "24g", 0, 0.1496, 0.3527]], "relaxed_in": "r²SCAN", "starting_structure": "a calculated one from the Materials Project", "slab": {"atoms": 34, "thickness_A": 11.0, "surface_cell": {"a": 6.75, "b": 6.75, "gamma": 109.5}}}, "values": {"mean_surface_energy_J_per_m2": 1.6, "work_function_eV": [5.02, 4.57], "mean_tensile_surface_stress_averaged_over_directions_N_per_m": -0.3, "outer_atoms_move_out_from_slab_middle_A": [{"P": -0.12}, {"P": -0.3}], "moment_within_spheres_of_topmost_atoms_μB": [{"Fe": 0.94, "Eu": 6.55}, {"Fe": 0.17, "Eu": 6.7}], "their_moment_within_spheres_in_the_crystal_μB": [{"Fe": 0.41, "Eu": 6.61}, {"Fe": 0.41, "Eu": 6.61}]}, "ground_state": {"method": "r²SCAN", "program": "dft", "energy_above_hull_meV_per_atom": 0, "magnetic_order": "ferrimagnetic"}, "run_times": {"this_property": ["The learned potential PET-OMat, first guess at the structure, which DFT may not use (17 atoms): 17 s on 4 vCPUs (Intel Xeon).", "The learned potential PET-OMat, screening and relaxations of candidate slabs, 3 runs (at most 96 atoms): from 57 s (1 face) to 3.2 min (7 faces) on 16 vCPUs (AMD EPYC), summing to 5.8 min.", "r²SCAN relaxation in a fixed cell, 4 runs (spin-polarised, cell with vacuum): from 2.2 min (51 atoms, 25 k-points, 6 steps) to 22 min (68 atoms, 24 k-points, 17 steps) on 16 vCPUs (AMD EPYC), summing to 43 min.", "r²SCAN single point, 7 runs (spin-polarised): from 86 s (17 atoms, 833 k-points) to 8.4 min (68 atoms, 45 k-points, cell with vacuum) on 16 vCPUs (AMD EPYC), summing to 26 min.", "Together these used 20 vCPU-hours.", "These runs were for 4 cuts of its faces together."]}}